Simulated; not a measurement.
{"formula": "Ba3Pd4Sb4", "space_group": "C2/m", "property": "relaxed structure and formation energy", "method": {"name": "r²SCAN+rVV10", "program": "dft"}, "notes": ["A learned potential took the relaxation's first steps, and DFT finished it. No distortion of lower symmetry was looked for, except any that an order of spins or orbitals brings, so the crystal may be unstable against one.", "The values with spin–orbit coupling rest on a further run, with no atom moved. All the others leave it out.", "The hull is built from a list of measured and predicted phases of these elements, in the same method. Most of those were relaxed by a learned potential and then loosely by DFT, which in a few left the potential's cell as it was.", "In our tests the cohesive energies of 22 transition metals missed by 0.4 eV per atom on average, and a compound carries its elements' errors in proportion.", "The states at the Fermi level are averaged over about 0.1 eV.", "A label such as Ba1 counts that element's sites, in the structure's order.", "The formation energy is relative to bcc Ba, fcc Pd (ferromagnetic in r²SCAN+rVV10, unlike the real metal; the moments lower that metal by about 10 meV per Pd atom) and rhombohedral Sb.", "Our list of phases has no other structure of this formula, so none was compared."], "values": {"formation_energy_eV_per_atom": -0.958, "energy_above_hull_meV_per_atom": 0, "cohesive_energy_eV_per_atom": 4.2, "band_gap_eV": 0.0, "states_at_fermi_level_per_eV_per_atom": 0.45, "unenhanced_sommerfeld_coefficient_mJ_per_K2_per_mol_of_atoms": 1.05, "density_g_per_cm3": 7.38, "volume_Å3_per_atom": 27.08, "magnetic_order": "none", "formation_energy_with_spin_orbit_eV_per_atom": -0.954, "band_gap_with_spin_orbit_eV": 0.0, "states_at_fermi_level_with_spin_orbit_per_eV_per_atom": 0.45, "dimensions_of_bonding": 3, "is_polar": false, "nearest_neighbours_Å": {"Pd–Sb": 2.64, "Ba–Pd": 3.4}, "neighbours": {"Ba1": "4 Pd (2 at 3.58 and 2 at 3.61 Å) and 8 Sb at 3.66 Å", "Ba2": "8 Pd at 3.40 to 3.76 Å and 6 Sb (2 at 3.50, 2 at 3.57 and 2 at 3.66 Å) [1 more Sb at 3.89 Å]", "Pd1": "3 Sb (2 at 2.64 and 1 at 2.65 Å) and 6 Ba at 3.58 to 3.62 Å", "Pd2": "4 Sb (1 at 2.68, 2 at 2.70 and 1 at 2.75 Å), 2 Pd at 3.10 Å and 4 Ba (1 at 3.40, 2 at 3.49 and 1 at 3.76 Å) [2 more Pd at 3.64 Å]", "Sb1": "5 Pd at 2.65 to 2.75 Å and 4 Ba (2 at 3.57 and 2 at 3.66 Å) [1 more Ba at 3.89 Å]", "Sb2": "2 Pd at 2.64 Å, 1 Sb at 2.91 Å and 6 Ba (2 at 3.50 and 4 at 3.66 Å)"}, "lowest_mixture_of_other_formulas": [{"formula": "BaPdSb", "space_group": "P-6m2", "share_of_atoms": 0.545, "formation_energy_eV_per_atom": -1.019, "structure_is_by_analogy": true}, {"formula": "BaPd2Sb2", "space_group": "P4/nmm", "share_of_atoms": 0.455, "formation_energy_eV_per_atom": -0.873, "structure_is_from": "the Materials Project"}], "energy_above_that_mixture_meV_per_atom": -5}, "structure": {"cell": {"a": 26.788, "b": 4.687, "c": 4.813, "beta": 99.66}, "sites": [["Ba", "2a", 0, 0, 0], ["Ba", "4i", 0.3489, 0, 0.8584], ["Pd", "4i", 0.1012, 0, 0.5903], ["Pd", "4i", 0.2489, 0, 0.2101], ["Sb", "4i", 0.2017, 0, 0.6744], ["Sb", "4i", 0.445, 0, 0.4485]], "relaxed_in": "r²SCAN+rVV10", "before_relaxation": {"source": "a calculated one from the Alexandria database", "space_group": "C2/m", "cell": {"a": 27.157, "b": 4.735, "c": 4.875, "beta": 99.74}, "sites": [["Ba", "2a", 0, 0, 0], ["Ba", "4i", 0.3488, 0, 0.8564], ["Pd", "4i", 0.1012, 0, 0.593], ["Pd", "4i", 0.2489, 0, 0.2117], ["Sb", "4i", 0.2015, 0, 0.6764], ["Sb", "4i", 0.4448, 0, 0.4461]]}}, "notes_on_the_results": {"notes": ["The relaxed crystal is itself among the listed phases, one from Alexandria.", "No lower state came from starting with parallel or opposed spins."], "on_the_method": {"known_error": "On compounds with a large volume per atom in our tests, it missed measured formation enthalpies by 0.06 eV per atom and volumes by 1.7% on average. Its competing phases and elements may have used any of our builds. Put on one zero, their energies agreed within 0.13 meV per atom in nine of ten, but about one magnetic run in fifty ended in another state."}}, "run_times": {"relaxation_and_ground_state": ["The learned potential PET-MAD, first guess at the structure, which DFT may not use (11 atoms): 15 s on 4 vCPUs (AMD EPYC).", "r²SCAN+rVV10 single point (11 atoms, 35 k-points, spin-polarised): 19 s on 4 vCPUs (AMD EPYC).", "r²SCAN+rVV10 single point, 12 runs: from 7 s (11 atoms, 120 k-points, light settings) to 50 s (22 atoms, 80 k-points, spin-polarised, light settings) on 16 vCPUs, summing to 3.5 min.", "r²SCAN+rVV10 relaxation (11 atoms, 128 k-points, 5 steps): 16 s on 16 vCPUs (AMD EPYC).", "r²SCAN+rVV10 single point with band energies (11 atoms, 144 k-points, bands at 222 k-points): 27 s on 16 vCPUs (AMD EPYC).", "r²SCAN+rVV10 single point with density of states (11 atoms, 72 k-points, 576-point k-mesh for the density of states): 18 s on 16 vCPUs (AMD EPYC).", "r²SCAN+rVV10+SOC single point with density of states (11 atoms, 72 k-points, 576-point k-mesh for the density of states): 72 s on 16 vCPUs (AMD EPYC).", "Together these used 93 vCPU-minutes."]}}